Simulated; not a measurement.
{"formula": "CaFe5O7", "space_group": "P2_1/m", "property": "band gap", "method": {"name": "HSE06, without phonons or spin–orbit coupling", "program": "dft", "known_error": "In our tests on 44 magnetic insulators of 3d metals, HSE06 missed the measured gap, mostly an edge of absorption, by 0.7 eV on average, and was usually too wide."}, "notes": ["Coordinates of k are in the reciprocal axes of the conventional cell.", "The remaining notes are on the crystal's structure and ground state.", "r²SCAN+U can choose the wrong magnetic order, or give one to a crystal that really has none."], "caution": "The crystal's structure or ground state is in some doubt; see the notes after the results.", "values": {"band_gap_eV": 1.05, "gap_type": "direct", "valence_top_at": "zone-boundary point k = (0.5, 0.5, 0)", "conduction_bottom_at": "zone-boundary point k = (0.5, 0.5, 0)", "least_direct_gap_eV": 1.05, "sizes_of_the_largest_moments_within_atomic_spheres_μB": {"Fe": 4.01, "O": 0.16}}, "structure": {"cell": {"a": 5.326, "b": 18.02, "c": 6.077, "beta": 106.57}, "sites": [["Ca", "2e", 0.4109, 0.25, 0.1024], ["Ca", "2e", 0.4341, 0.25, 0.6085], ["Fe", "2a", 0, 0, 0], ["Fe", "2c", 0, 0, 0.5], ["Fe", "4f", 0.0841, 0.6548, 0.7697], ["Fe", "4f", 0.0787, 0.6561, 0.2706], ["Fe", "4f", 0.4456, 0.0767, 0.8614], ["Fe", "4f", 0.4501, 0.075, 0.362], ["O", "2e", 0.0776, 0.25, 0.2723], ["O", "2e", 0.0976, 0.25, 0.7685], ["O", "4f", 0.1452, 0.1037, 0.0509], ["O", "4f", 0.1497, 0.1035, 0.5229], ["O", "4f", 0.2612, 0.5241, 0.8149], ["O", "4f", 0.2594, 0.529, 0.3151], ["O", "4f", 0.3552, 0.6677, 0.6025], ["O", "4f", 0.3565, 0.6679, 0.0757]], "relaxed_in": "r²SCAN+U (U = 2.5 eV on Fe)", "starting_structure": "a calculated one from the Materials Project"}, "ground_state": {"method": "r²SCAN+U", "program": "dft", "energy_above_hull_meV_per_atom": 18, "band_gap_eV": 0.68, "magnetic_order": "antiferromagnetic"}, "notes_on_the_results": {"notes": ["The valence bands are as high at the zone-boundary point k = (0, 0.5, 0), to within 0.01 eV.", "The remaining notes are on the crystal's structure and ground state.", "Another structure of this formula, one from the Materials Project in space group P2_1/m too but with its atoms arranged differently, lies 10 meV per atom below the crystal.", "The lowest calculated mixture of competing phases rests on the fitted energy of Fe, with which that metal's compounds are usually off by 0.1 eV for each of its atoms, and seldom by over 0.3. Alloys and other metal-rich compounds of Fe are left out in r²SCAN+U, and one of them might lower the mixture."]}, "run_times": {"this_property": ["HSE06 single point with band energies, 2 runs (52 atoms, 12 k-points, bands at 7 k-points, spin-polarised): 3.6 to 4.7 min each on 32 vCPUs (Intel Xeon).", "PBEsol+U single point, 2 runs (52 atoms, 9 k-points, spin-polarised): 12 to 33 s each on 16 vCPUs (Intel Xeon).", "PBEsol+U search for the lowest filling of the orbitals (52 atoms, 9 k-points, spin-polarised, light settings): 7.9 min on 16 vCPUs (Intel Xeon).", "Together these used 6.7 vCPU-hours."]}}